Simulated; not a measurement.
{"formula": "VN", "space_group": "Fm-3m", "property": "dilute substitutional solute", "of": {"solute": "Hf", "on_the_site_of": "V"}, "method": {"name": "r²SCAN supercell, relaxed in a fixed cell and corrected for its strain", "program": "dft", "known_error": "In pure non-magnetic metals, plain r²SCAN missed 22 measured heats of solution by 0.13 eV on average and up to 0.5, 32 changes of volume by 0.6 Å³ and up to 3.8, with transition metals' the worst, and 18 bindings with a vacancy by 0.07 eV and up to 0.2, and all three heats at saturation were 0.3 to 0.7 eV too high; no compound was checked; no magnet was checked in this functional."}, "notes": ["One atom of Hf took the place of one of V in an antiferromagnetic supercell of 88 atoms that repeats every 9.7 Å, and the atoms were relaxed in the fixed cell.", "No site between the atoms was calculated. Each relaxation kept its starting symmetry, so a lower form with less would have been missed. Zero-point motion and the entropy of vibrations are left out.", "The remaining notes are on the crystal's structure and ground state.", "A real form can lie above another if it is made at high pressure or temperature. DFT can also misrank two forms, as r²SCAN puts rutile above anatase, and hcp Co above bcc.", "r²SCAN can give a metal moments that are too large, or that the real one lacks, and can choose the wrong order."], "caution": "Some of these results are doubtful; see the notes after them.", "structure": {"cell": {"a": 4.148}, "sites": [["V", "4a", 0, 0, 0], ["N", "4b", 0.5, 0.5, 0.5]], "relaxed_in": "r²SCAN", "starting_structure": "a measured one from the Crystallography Open Database"}, "values": {"replaces": "V", "heat_of_solution_from_its_element_eV": -2.7, "chemical_potential_of_the_replaced_atom_for_that_heat_from_its_element_eV": -1.42, "heat_of_solution_at_saturation_eV": 0.39, "change_of_volume_Å3_per_solute_atom": 7.5}, "ground_state": {"method": "r²SCAN", "program": "dft", "energy_above_hull_meV_per_atom": 132, "magnetic_order": "antiferromagnetic"}, "notes_on_the_results": {"notes": ["Its heat of solution on V is −2.70 eV, counted from hcp Hf (space group P6_3/mmc), so dissolving it gives off heat. That is for the growth of the host that favours the solute most, with a chemical potential, counted from the element at 0 K, of −1.42 eV for V, in equilibrium with N₂ gas at 1000 K and 1 bar. At saturation the heat on V is 0.39 eV, with chemical potentials, counted from the elements at 0 K, of −2.55 eV for Hf and −0.87 eV for V, in equilibrium with solid HfV₂N₃ from the Materials Project. The higher that is, the less dissolves there. The other elements' sites weren't calculated, and may be cheaper.", "Relaxing moves the nearest atoms: 6 N by 0.06 Å outwards on average. By the cell's stress and the host's bulk modulus, each atom of Hf would swell the crystal by 7.5 Å³, or 84% of a mean atom's volume. For the fixed cell's strain, 0.04 eV has been taken off its energy there. For so large a misfit, larger cells changed the heats by up to 0.2 eV in our tests. The Hf has next to no moment.", "The remaining notes are on the crystal's structure and ground state.", "The crystal lies 132 meV per atom above another structure of this formula, one from the Materials Project in space group P-6m2.", "In its magnetic order, a distortion strains the crystal by up to 2.0%, which is averaged out in the structure that is given."]}, "run_times": {"this_property": ["Choice of a supercell: 2 s on 16 vCPUs (AMD EPYC).", "r²SCAN single point, 3 runs (4 atoms, 4,620 k-points, spin-polarised): 24 to 31 s each on 16 vCPUs (AMD EPYC), summing to 83 s.", "r²SCAN single point (88 atoms, 210 k-points, spin-polarised): 5.1 min on 32 vCPUs (AMD EPYC).", "r²SCAN relaxation in a fixed cell, 2 runs (88 atoms, 3×3×3 k-mesh, spin-polarised): 2.0 min (4 steps) and 2.4 min (6 steps) on 16 vCPUs (AMD EPYC).", "Together these used 4.3 vCPU-hours.", "Its runs, timed or not, include those on the perfect crystal, but not any shared ones behind its elements' energies and its competing phases."]}}